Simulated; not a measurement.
{"formula": "CaCu3Mn4O12", "space_group": "Im-3", "property": "lattice thermal conductivity", "of": {"temperature_K": 600}, "method": {"name": "the phonons' Boltzmann equation with three-phonon, four-phonon and isotope scattering but none by electrons or spins, and wave-like tunnelling between branches, on forces from r²SCAN+U", "program": "The DFT code, phono3py 4.13 and FourPhonon 1.3, with our own scripts for the force constants and the isotopes' scattering", "known_error": "In our test of r²SCAN near 300 K on 44 crystals that are bonded in three dimensions, it lay typically 13% above single crystals' measured values and 50% above polycrystals', and one in ten was off by a factor of 2. None of those was a metal or a magnet, or held hydrogen. Our tests used an earlier version of our scripts."}, "notes": ["The conductivity is a mean over directions, for the perfect lattice as it is at 0 K, whether or not that survives to this temperature.", "The force constants were fitted to the forces in 50 randomly displaced supercells, without the long-range forces of Born charges, which need a gap.", "The forces are those of the ferrimagnetic state that was calculated, at 0 K. Heat that the spins carry is left out, and so is their scattering of phonons. That scattering would lower the lattice's part, above all where the spins are disordered.", "The strongest bonds set the cubic forces' share, which says little of a loosely held atom.", "The carriers' medians are weighted by the heat that each mode carries, and that of the free path needn't be the product of the other two. These medians follow whichever modes still carry the heat, so more scattering can raise them.", "Branches are counted from the lowest at each wavevector.", "The phonons' mesh has 343 wavevectors, and a listed mode's share of the heat is that of all its equivalent wavevectors together. The modes nearest Γ also stand for the longer waves that the mesh misses, so their shares, and those of the lowest frequencies, depend on the mesh.", "Tunnelling between branches is in the conductivity, and is left out of the shares of the heat and of the medians.", "The grains' walls are taken to scatter every phonon.", "The heat capacity and the diffusivity too are the vibrations' alone.", "The supercells' electrons are smeared by 0.2 eV, which weakens any anomaly that comes from the Fermi surface.", "Wavevectors q are in the reciprocal axes of the conventional cell.", "The remaining notes are on the crystal's structure and ground state.", "r²SCAN binds monovalent Cu in oxides too weakly against divalent Cu and the metal, by about 0.1 eV for each Cu atom in our test against measurement. So it makes Cu₂O unstable against CuO and Cu, though the real one is stable.", "r²SCAN+U can choose the wrong magnetic order, or give one to a crystal that really has none."], "caution": "Some of these results are doubtful; see the notes after them.", "values": {"conductivity_W_per_m_K": 7.7, "isotopically_pure_conductivity_W_per_m_K": 7.7, "conductivity_in_100_nm_grains_W_per_m_K": 5.6, "frequency_below_which_heat_is_carried_in_100_nm_grains_cm-1": {"50%": 111, "90%": 303}, "percent_of_heat_by_the_lowest_three_branches_in_100_nm_grains": 72, "lattice_thermal_diffusivity_mm2_per_s": 1.9, "isochoric_heat_capacity_MJ_per_m3_K": 4.1, "heat_carriers": {"median_free_path_nm": 30, "median_speed_km_per_s": 4.3, "median_lifetime_ps": 6.2, "percent_of_heat_capacity_that_carries_half_the_heat": 0.57}, "frequency_below_which_heat_is_carried_cm-1": {"50%": 84, "90%": 261}, "percent_of_heat_by_frequency_cm-1": {"0 to 50": 18, "50 to 100": 38, "100 to 150": 25, "150 to 200": 6, "200 to 250": 3, "250 to 300": 3, "300 to 350": 3, "over 350": 4}, "percent_of_heat_by_branch": {"1": 30, "2": 25, "3": 25, "4": 1, "5": 1, "6": 2, "7 to 60": 16}, "modes_that_carry_the_most_heat": [{"branch": 3, "at": "q = (1/7, 1/7, 0)", "equivalent_wavevectors": 12, "frequency_cm-1": 75, "speed_km_per_s": 7.8, "lifetime_ps": 13, "percent_of_heat": 16.2}, {"branch": 1, "at": "q = (1/7, 1/7, 0)", "equivalent_wavevectors": 12, "frequency_cm-1": 42, "speed_km_per_s": 4.5, "lifetime_ps": 28, "percent_of_heat": 11.5}, {"branch": 2, "at": "q = (1/7, 1/7, 0)", "equivalent_wavevectors": 12, "frequency_cm-1": 47, "speed_km_per_s": 4.8, "lifetime_ps": 14, "percent_of_heat": 6.4}, {"branch": 3, "at": "q = (2/7, 1/7, 1/7)", "equivalent_wavevectors": 24, "frequency_cm-1": 126, "speed_km_per_s": 6.5, "lifetime_ps": 4.9, "percent_of_heat": 6.2}, {"branch": 1, "at": "q = (2/7, 1/7, 1/7)", "equivalent_wavevectors": 24, "frequency_cm-1": 74, "speed_km_per_s": 4.4, "lifetime_ps": 7.6, "percent_of_heat": 4.5}, {"branch": 2, "at": "q = (2/7, 1/7, 1/7)", "equivalent_wavevectors": 24, "frequency_cm-1": 76, "speed_km_per_s": 4.4, "lifetime_ps": 6.8, "percent_of_heat": 4.0}, {"branch": 1, "at": "q = (2/7, 2/7, 0)", "equivalent_wavevectors": 12, "frequency_cm-1": 83, "speed_km_per_s": 4.3, "lifetime_ps": 9.7, "percent_of_heat": 2.5}, {"branch": 1, "at": "q = (2/7, 0, 0)", "equivalent_wavevectors": 6, "frequency_cm-1": 58, "speed_km_per_s": 4.3, "lifetime_ps": 15, "percent_of_heat": 2.5}], "heat_capacity_weighted_anharmonic_linewidth_percent_of_frequency": 2.5, "cubic_forces_at_classical_thermal_displacements_percent_of_harmonic": 20, "four_phonon_percent_of_heat_carrying_phonons_scattering": 8, "tunnelling_percent_of_conductivity": 12}, "structure": {"cell": {"a": 7.2}, "sites": [["Ca", "2a", 0, 0, 0], ["Cu", "6b", 0, 0.5, 0.5], ["Mn", "8c", 0.25, 0.25, 0.25], ["O", "24g", 0, 0.1813, 0.302]], "relaxed_in": "r²SCAN+U (U = 1.7 eV on Mn)", "starting_structure": "a measured one from the Crystallography Open Database"}, "ground_state": {"method": "r²SCAN+U", "program": "dft", "energy_above_hull_meV_per_atom": 1, "magnetic_order": "ferrimagnetic"}, "notes_on_the_results": {"notes": ["The isotopes' scattering is by Tamura's formula, with each atom's density of modes from our own sum over 16,666 wavevectors, in place of phono3py's widths. The Boltzmann equation's time includes two further solutions that were made as checks.", "In r²SCAN+U the crystal has no gap, or one of under 0.1 eV. Heat that electrons carry, which is most of a good metal's, is left out, and so is their scattering of phonons. In our test, InAs, InSb and black phosphorus, whose calculated gaps are under 0.1 eV, came within 13% of their measured conductivities. Cu, TiC and θ-TaN came within 15% of the lattice's part in published calculations that have that scattering, but W was 4 times as high. Al was about 2 to 3.5 times as high as published even without it. TiN, HfN, TaC and NbC, which were checked for their high values, were 4 to 9 times as high as published lattice parts.", "The conductivity may not be converged, since the mesh of phonons has only 343 wavevectors.", "The conductivity would be 9% higher without four-phonon scattering, and unchanged in the relaxation-time approximation.", "Our own correction for the longest sound waves, which phono3py's mesh samples poorly, gives 16% of the conductivity.", "Tunnelling isn't calculated again for the mean values without four-phonon scattering, with one isotope of each element and in grains, but is held at 0.95 W/(m K).", "By the fitted force constants, the lowest optical mode at Γ is 147 cm⁻¹, with 86% of its kinetic energy on Cu; and the lowest mode of the waves that double the cell, at N, is 129 cm⁻¹, moving the atoms mostly across the wavevector, with 50% of its kinetic energy on Cu, 21% on Mn, 15% on O and 14% on Ca.", "A separate calculation of its harmonic spectrum, by frozen waves, found no imaginary mode at its own wavevectors.", "The remaining notes are on the crystal's structure and ground state.", "The crystal has moments on Cu, which has no U, and in our tests on such compounds so narrow a gap in r²SCAN+U was typically a seventh of HSE06's."]}, "run_times": {"this_property": ["Drawing of randomly displaced supercells: 2 s on 4 vCPUs (AMD EPYC).", "r²SCAN+U single point, 53 runs (spin-polarised): from 75 s (80 atoms, 16 k-points) to 11 min (100 atoms, 72 k-points) on 16 vCPUs, summing to 2.3 h.", "r²SCAN+U single point (100 atoms, 72 k-points, spin-polarised): 6.3 min on 32 vCPUs (AMD EPYC).", "phono3py and FourPhonon, phonon Boltzmann transport with three-phonon scattering and randomly sampled four-phonon processes, after a fit of force constants to given forces (20 atoms, 343 three-phonon q-points): 2.5 min on 16 vCPUs (Intel Xeon).", "Together these used 40 vCPU-hours."]}}